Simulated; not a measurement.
{"formula": "Y6Co2Ga", "space_group": "Immm", "property": "magnetic moments under pressure", "method": {"name": "r²SCAN, from cells of slightly less and more volume with the shape and atoms relaxed, at 0 K", "program": "dft", "known_error": "In our tests of r²SCAN on three strongly magnetic metals, the net moment's fall with pressure was within 12% of the measured one in two of them, but three times too small in YFe₂, and in 29 crystals whose d ln m/d ln V was 1 or more, another meta-GGA found no magnetic order in half, and typically differed by a factor of two in the rest."}, "notes": ["The remaining notes are on the crystal's structure and ground state.", "r²SCAN puts the magnetic metals Cr, Fe and Co too low in energy beside many of their compounds, so one that has been made can seem unstable, most of all where that element is among its competing phases.", "r²SCAN can give a metal moments that are too large, or that the real one lacks, and can choose the wrong order."], "caution": "The crystal's structure or ground state is in some doubt; see the notes after the results.", "values": {"log_moment_slope_with_log_volume": 3.3, "hydrostatic_bulk_modulus_GPa": 52.9}, "structure": {"cell": {"a": 9.421, "b": 9.618, "c": 9.881}, "sites": [["Y", "8l", 0, 0.2955, 0.2276], ["Y", "8m", 0.2021, 0, 0.1803], ["Y", "8n", 0.2847, 0.3173, 0], ["Co", "4g", 0, 0.1174, 0], ["Co", "4i", 0, 0, 0.3907], ["Ga", "2b", 0, 0.5, 0.5], ["Ga", "2d", 0.5, 0, 0.5]], "relaxed_in": "r²SCAN", "starting_structure": "a calculated one from the Materials Project"}, "ground_state": {"method": "r²SCAN", "program": "dft", "energy_above_hull_meV_per_atom": 19, "magnetic_order": "antiferromagnetic", "kind_of_order_is_decided_in_this_method": false}, "notes_on_the_results": {"notes": ["With 2% less and more volume (steps of 0.02 in ln V), and the shape and atoms relaxed, in the same magnetic order, the pressure changes by +1.10 and −1.02 GPa, which is a bulk modulus of 52.9 GPa. Each 1% of volume changes a by 0.30%, b by 0.40% and c by 0.30%.", "The integral of the spin density's size, which is 0.49 μB per atom, changes by −7.07% when squeezed and by +6.11% when stretched, so d ln m/d ln V is 3.30.", "The remaining notes are on the crystal's structure and ground state.", "The magnetic order is undecided, since the lowest states are too close to rank with confidence."]}, "run_times": {"this_property": ["r²SCAN relaxation in a fixed cell, 8 runs (36 atoms, 120 k-points, spin-polarised): from 2.7 min (3 steps) to 4.5 min (5 steps) on 16 vCPUs (AMD EPYC), summing to 30 min."]}}